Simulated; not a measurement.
{"material": "amorphous SiO₂/largely crystalline HfO₂ with an oxide layer of 50% Al and 50% Ta, at 10.9×10¹⁴ cations/cm²", "family": "thinner and thicker dipole layers between amorphous silica and largely crystalline hafnia", "design": {"dopant": "Ta", "codopant": "Al", "share": 50, "cations": 12}, "added_cations_1e14_per_cm2": {"Al": 5.44, "Ta": 5.44}, "method": "Learned potentials made this structure. NEP89 quenched the two films, and PET-MAD relaxed them, and then, with every mass set to 25 u, melted the middle of the stack at 5000 K, held it at 3200 K for 4.5 ps, cooled it to 1400 K in 9 ps and then to 100 K, and relaxed it. r²SCAN at 500 eV (PAW, Γ point, dipole correction) then relaxed it for up to 12 steps, towards 0.12 eV/Å. Atoms tagged 0 stayed where the potentials put them, and those tagged 2 moved as one body. The undoped stacks' and crystalline oxides' values were calculated beforehand in the DFT code, with the same PAW files. A threshold shift is the vacuum step of a blank, which is the same stack with a layer of HfO₂, less this stack's. The blank's layer has as many cations as this one. What HSE06 adds to the blank is taken from a blank with eight. No cell was tested for whether bonds still join the silica to the hafnia.", "check_against_measurements": "At this dose the method failed its check. With La, Al and Y, mean shifts from the blank were 0.37 V off, where predicting no shift gives 0.29, though the three came out in the measured order. From the stack with no layer, which wasn't the check's zero, they were 0.20 V off. The measured values were interpolated or scaled from other doses, and the other elements and quantities are unchecked at this one. Measured with Al alone, in other stacks: +40 mV for each 10¹⁴/cm² (Suarez-Segovia et al., IEEE Electron Device Letters), and +0.12 V for 0.56 nm of its oxide (Zheng et al., IEEE Transactions on Electron Devices, 2022). Measured with Ta alone, in other stacks: about +0.1 V from a cap of unknown dose (Sato et al., VLSI Symposium 2008).", "limits": "There is no silicon channel, gate metal or fixed charge, and the layer was put at the interface by hand. The potentials have no explicit long-range electrostatics. PET-MAD's energies favour large dipoles more than r²SCAN's do, so it probably exaggerates differences between layers. The slab's free faces can set its gap. The melt's height is fixed by an assumed volume for each oxide, which the added thickness mostly repeats.", "note": "This is one small glass. Its step scatters from glass to glass by 0.6 to 1.2 V, depending on the layer, so only the mean of many is a prediction. A state's shares are as the DFT code divides it among the atoms, and another division would give other shares.", "zero_of_the_shifts": "The blank only adds HfO₂ to HfO₂, which should shift nothing, yet its vacuum step lies 0.41 ± 0.05 V from that of the stack with no layer, for an unknown cause. So the zero of these shifts is unsure by about that much, and those from the blank were mostly more negative than the measured ones.", "threshold_shift_of_all_cells_V": {"mean": 0.024, "standard_error": 0.073, "cells": 128, "mean_from_the_stack_with_no_layer": 0.434}, "r2SCAN": {"vacuum_step_hafnia_less_silica_eV": -1.48, "slab_gap_eV": 3.788, "highest_filled_state_shares": {"Si": 0.0, "O": 0.95, "Hf": 0.04, "Al": 0.0, "Ta": 0.0}, "lowest_empty_state_shares": {"Si": 0.02, "O": 0.38, "Hf": 0.04, "Al": 0.0, "Ta": 0.55}, "threshold_shift_V": 0.775, "largest_force_left_eV_per_angstrom": 0.115, "dopants": {"Al": {"effective_coordination_number": 4.15, "oxygen_bond_angstrom": 1.79, "share_of_its_oxygens_on_Si": 0.22, "share_of_its_oxygens_on_Hf": 0.65}, "Ta": {"effective_coordination_number": 4.9, "oxygen_bond_angstrom": 1.931, "share_of_its_oxygens_on_Si": 0.15, "share_of_its_oxygens_on_Hf": 0.62}}, "Si_O_Si_bridges": 45, "oxygens_on_one_Si": 7, "O_O_bonds": 0}, "structure_from_the_learned_potentials": {"cell_angstrom": [10.5, 10.5, 30.0], "elements": "Si Si O O Si O Si O O O O O Si O O O Si O O O O Si O O Si O O O O O Si O O O O O O Si O O Si O O O Si O O O O O O Si O Si O O O Si O Si Si O Si Si Si Si Si O Si O Si O O O O Hf O Hf O O Hf O O Hf Hf Hf O Hf Hf O Hf O O O O O O O O Hf Hf O O O Hf Hf O Hf O O O O O Hf O O Hf Hf O O O Hf O O O O O Hf O O O Hf Hf O O O O Hf Hf Hf O O O O Al O O O O O Al O Ta O Ta O O O O O Ta Al O O Al O Ta O O O Ta O O Ta O O Al O Al O", "tags": "111011001010100101001111001110011000111011100111001000000111101000000110222122221111121121111222212122212212221121122211112111211122212211212121111111111111111111111111111111111111", "positions_angstrom": [[0.252, 7.253, 12.4], [9.788, 4.415, 11.298], [10.243, 5.835, 11.837], [8.092, 8.083, 7.574], [0.176, 2.726, 8.907], [9.486, 8.281, 12.224], [3.524, 4.917, 7.6], [3.116, 3.634, 6.656], [1.84, 9.954, 10.048], [4.098, 6.416, 5.108], [2.742, 1.861, 10.438], [0.769, 2.7, 5.679], [1.442, 0.918, 10.591], [2.774, 8.664, 6.078], [2.64, 6.227, 7.241], [7.618, 1.46, 9.606], [5.498, 5.743, 5.74], [0.121, 3.973, 9.969], [1.29, 6.825, 5.152], [4.812, 10.078, 5.672], [3.682, 8.103, 10.15], [4.372, 4.658, 10.46], [9.996, 3.469, 12.617], [4.408, 0.044, 10.524], [6.309, 0.128, 5.866], [5.06, 5.32, 7.247], [7.41, 6.996, 10.904], [3.62, 5.754, 11.359], [3.441, 4.505, 9.142], [6.863, 2.955, 7.31], [2.055, 2.389, 6.635], [5.15, 2.051, 9.04], [3.717, 7.717, 12.947], [10.346, 6.828, 7.493], [1.585, 2.335, 8.193], [8.13, 5.674, 8.587], [1.066, 0.909, 12.208], [7.455, 0.791, 11.11], [6.023, 1.432, 11.655], [6.619, 6.899, 5.684], [2.165, 1.011, 13.495], [0.052, 1.432, 9.898], [9.429, 7.895, 9.72], [3.594, 10.123, 8.107], [2.75, 7.057, 5.847], [4.406, 2.426, 16.132], [5.846, 5.135, 9.986], [7.607, 9.66, 10.932], [6.418, 1.572, 5.107], [9.166, 7.465, 5.252], [8.212, 4.447, 10.921], [3.431, 10.082, 6.501], [10.021, 4.987, 5.742], [7.791, 7.989, 5.967], [2.642, 0.963, 6.137], [6.151, 4.342, 5.133], [6.517, 0.387, 7.451], [3.164, 7.301, 11.495], [1.561, 7.564, 11.522], [3.399, 9.632, 9.659], [4.428, 1.713, 10.479], [9.66, 3.036, 7.662], [7.371, 5.565, 10.09], [9.029, 7.041, 8.414], [10.364, 6.546, 5.882], [6.956, 3.012, 5.676], [6.589, 1.735, 8.337], [8.534, 3.008, 5.28], [9.867, 3.431, 6.087], [3.535, 1.732, 13.172], [8.441, 8.268, 10.969], [7.341, 9.453, 5.414], [5.982, 7.346, 24.887], [8.374, 9.095, 22.88], [3.174, 0.345, 24.834], [3.064, 1.626, 17.286], [5.653, 2.096, 23.076], [9.791, 0.342, 23.365], [5.981, 0.346, 24.887], [3.124, 9.096, 22.877], [5.452, 6.9, 15.583], [6.884, 5.757, 18.974], [9.009, 9.487, 19.114], [3.014, 2.042, 20.786], [8.178, 5.475, 17.342], [7.125, 9.095, 24.464], [0.826, 8.827, 19.583], [8.323, 2.226, 20.837], [4.54, 7.346, 23.36], [4.054, 1.79, 19.002], [2.572, 8.898, 20.729], [2.196, 3.466, 17.587], [5.67, 3.716, 13.945], [5.653, 5.595, 23.075], [3.124, 2.097, 22.878], [0.732, 0.342, 24.89], [3.124, 5.599, 22.878], [1.032, 1.74, 14.455], [8.422, 3.846, 24.839], [8.053, 5.546, 20.759], [1.877, 5.593, 24.465], [5.981, 3.847, 24.889], [0.402, 9.094, 23.077], [1.743, 0.401, 20.657], [7.127, 5.595, 24.465], [1.877, 2.093, 24.465], [1.586, 6.459, 17.747], [7.126, 2.094, 24.465], [0.732, 3.844, 24.893], [3.172, 3.845, 24.833], [4.231, 7.281, 21.136], [1.691, 6.958, 20.844], [8.374, 2.096, 22.881], [5.497, 7.275, 19.457], [10.164, 2.088, 19.63], [3.174, 7.346, 24.836], [9.789, 7.343, 23.365], [4.541, 3.846, 23.361], [4.349, 0.482, 21.142], [9.615, 3.935, 21.208], [7.138, 3.841, 21.03], [3.024, 5.4, 20.746], [0.402, 5.593, 23.078], [10.485, 8.556, 16.391], [1.698, 3.907, 20.193], [9.445, 7.489, 21.223], [0.401, 2.094, 23.08], [5.815, 0.654, 19.48], [4.117, 3.758, 21.261], [7.335, 2.005, 19.096], [0.733, 7.343, 24.89], [1.878, 9.092, 24.464], [9.79, 3.843, 23.366], [7.033, 0.503, 21.075], [8.423, 7.346, 24.84], [8.423, 0.344, 24.838], [2.39, 10.058, 14.085], [7.964, 9.139, 20.838], [4.541, 0.347, 23.362], [8.21, 2.202, 17.23], [5.652, 9.096, 23.074], [9.565, 0.217, 21.211], [8.374, 5.597, 22.88], [6.926, 7.308, 20.966], [0.166, 7.196, 19.975], [9.845, 5.803, 16.17], [8.351, 7.506, 17.743], [3.579, 8.746, 19.051], [1.498, 0.553, 18.032], [7.027, 3.752, 16.62], [3.607, 8.689, 17.306], [9.449, 0.558, 17.443], [2.858, 5.14, 17.242], [5.978, 1.024, 14.301], [9.805, 1.886, 13.554], [4.552, 3.249, 11.258], [9.839, 5.712, 19.394], [7.178, 6.26, 15.714], [6.465, 0.807, 17.284], [7.529, 9.461, 15.791], [0.814, 6.804, 15.831], [10.46, 3.922, 19.564], [5.149, 7.71, 17.343], [3.904, 5.71, 18.928], [5.527, 3.682, 15.652], [0.652, 7.228, 13.965], [5.843, 10.434, 15.712], [4.052, 10.308, 16.734], [4.589, 5.18, 16.219], [6.28, 9.207, 19.406], [8.885, 9.142, 17.105], [2.061, 5.358, 15.526], [8.841, 2.08, 15.075], [0.134, 0.24, 19.327], [8.583, 1.146, 12.262], [2.828, 7.937, 15.878], [5.23, 2.268, 13.13], [5.088, 8.804, 14.818], [3.339, 8.686, 14.31], [9.252, 3.744, 18.025]]}, "structure_after_r2SCAN": {"cell_angstrom": [10.5, 10.5, 30.0], "elements": "Si Si O O Si O Si O O O O O Si O O O Si O O O O Si O O Si O O O O O Si O O O O O O Si O O Si O O O Si O O O O O O Si O Si O O O Si O Si Si O Si Si Si Si Si O Si O Si O O O O Hf O Hf O O Hf O O Hf Hf Hf O Hf Hf O Hf O O O O O O O O Hf Hf O O O Hf Hf O Hf O O O O O Hf O O Hf Hf O O O Hf O O O O O Hf O O O Hf Hf O O O O Hf Hf Hf O O O O Al O O O O O Al O Ta O Ta O O O O O Ta Al O O Al O Ta O O O Ta O O Ta O O Al O Al O", "tags": "111011001010100101001111001110011000111011100111001000000111101000000110222122221111121121111222212122212212221121122211112111211122212211212121111111111111111111111111111111111111", "positions_angstrom": [[0.268, 7.246, 12.3], [9.772, 4.404, 11.272], [10.19, 5.841, 11.785], [8.092, 8.083, 7.574], [0.174, 2.718, 8.897], [9.511, 8.294, 12.187], [3.524, 4.917, 7.6], [3.116, 3.634, 6.656], [1.843, 9.917, 10.025], [4.098, 6.416, 5.108], [2.765, 1.823, 10.404], [0.769, 2.7, 5.679], [1.46, 0.89, 10.545], [2.774, 8.664, 6.078], [2.64, 6.227, 7.241], [7.651, 1.462, 9.565], [5.498, 5.743, 5.74], [0.121, 3.959, 9.959], [1.29, 6.825, 5.152], [4.812, 10.078, 5.672], [3.683, 8.04, 10.041], [4.378, 4.619, 10.444], [10.022, 3.464, 12.581], [4.4, -0.015, 10.52], [6.309, 0.128, 5.866], [5.06, 5.32, 7.247], [7.42, 6.976, 10.907], [3.616, 5.703, 11.344], [3.442, 4.479, 9.132], [6.863, 2.955, 7.31], [2.055, 2.389, 6.635], [5.145, 2.022, 9.018], [3.737, 7.73, 12.798], [10.346, 6.828, 7.493], [1.585, 2.335, 8.193], [8.13, 5.674, 8.587], [1.097, 0.885, 12.169], [7.479, 0.771, 11.05], [6.03, 1.398, 11.556], [6.619, 6.899, 5.684], [2.224, 1.023, 13.439], [0.065, 1.41, 9.873], [9.433, 7.895, 9.711], [3.594, 10.123, 8.107], [2.75, 7.057, 5.847], [4.594, 2.392, 15.966], [5.842, 5.123, 9.976], [7.6, 9.641, 10.891], [6.418, 1.572, 5.107], [9.166, 7.465, 5.252], [8.197, 4.413, 10.903], [3.431, 10.082, 6.501], [10.021, 4.987, 5.742], [7.791, 7.989, 5.967], [2.642, 0.963, 6.137], [6.151, 4.342, 5.133], [6.517, 0.387, 7.451], [3.158, 7.252, 11.386], [1.555, 7.5, 11.373], [3.399, 9.587, 9.629], [4.448, 1.654, 10.454], [9.66, 3.036, 7.662], [7.369, 5.549, 10.082], [9.029, 7.041, 8.414], [10.364, 6.546, 5.882], [6.956, 3.012, 5.676], [6.589, 1.735, 8.337], [8.534, 3.008, 5.28], [9.867, 3.431, 6.087], [3.581, 1.761, 13.119], [8.442, 8.258, 10.953], [7.341, 9.453, 5.414], [6.125, 7.25, 24.645], [8.518, 8.998, 22.638], [3.318, 0.249, 24.593], [3.21, 1.557, 17.041], [5.796, 1.999, 22.834], [9.934, 0.246, 23.123], [6.125, 0.25, 24.645], [3.268, 9.0, 22.636], [5.57, 6.831, 15.302], [7.046, 5.666, 18.736], [9.164, 9.379, 18.876], [3.158, 1.951, 20.544], [8.304, 5.413, 17.093], [7.269, 8.998, 24.223], [0.991, 8.751, 19.375], [8.452, 2.149, 20.598], [4.683, 7.249, 23.118], [4.179, 1.679, 18.766], [2.734, 8.821, 20.501], [2.324, 3.383, 17.33], [5.788, 3.754, 13.776], [5.796, 5.498, 22.833], [3.267, 2.0, 22.636], [0.876, 0.246, 24.649], [3.267, 5.502, 22.636], [1.107, 1.753, 14.399], [8.566, 3.75, 24.597], [8.218, 5.465, 20.519], [2.021, 5.496, 24.223], [6.125, 3.75, 24.647], [0.546, 8.998, 22.835], [1.887, 0.324, 20.436], [7.27, 5.498, 24.224], [2.021, 1.997, 24.223], [1.744, 6.391, 17.552], [7.27, 1.998, 24.224], [0.875, 3.747, 24.651], [3.316, 3.749, 24.592], [4.396, 7.184, 20.894], [1.854, 6.873, 20.622], [8.517, 2.0, 22.639], [5.665, 7.181, 19.205], [10.301, 2.007, 19.41], [3.317, 7.25, 24.594], [9.933, 7.247, 23.124], [4.684, 3.75, 23.119], [4.49, 0.382, 20.91], [9.767, 3.854, 20.968], [7.294, 3.771, 20.805], [3.186, 5.317, 20.511], [0.545, 5.497, 22.837], [10.631, 8.506, 16.234], [1.853, 3.843, 19.93], [9.605, 7.409, 20.988], [0.545, 1.997, 22.838], [5.948, 0.545, 19.254], [4.255, 3.665, 21.023], [7.424, 1.944, 18.888], [0.877, 7.247, 24.648], [2.022, 8.996, 24.222], [9.933, 3.747, 23.124], [7.182, 0.409, 20.836], [8.566, 7.249, 24.598], [8.566, 0.248, 24.596], [2.478, 10.068, 14.009], [8.11, 9.047, 20.601], [4.685, 0.25, 23.12], [8.347, 2.137, 17.062], [5.796, 9.0, 22.833], [9.714, 0.117, 20.972], [8.517, 5.501, 22.638], [7.081, 7.216, 20.727], [0.336, 7.12, 19.755], [9.998, 5.741, 15.97], [8.41, 7.46, 17.454], [3.751, 8.68, 18.828], [1.657, 0.497, 17.829], [7.176, 3.683, 16.43], [3.797, 8.628, 17.095], [9.595, 0.494, 17.248], [3.01, 5.058, 17.024], [6.088, 1.046, 14.119], [9.883, 1.839, 13.441], [4.57, 3.207, 11.233], [10.0, 5.649, 19.169], [7.271, 6.151, 15.469], [6.648, 0.66, 17.093], [7.718, 9.436, 15.467], [0.962, 6.76, 15.675], [10.609, 3.848, 19.328], [5.32, 7.635, 17.084], [4.067, 5.628, 18.692], [5.681, 3.661, 15.479], [0.758, 7.234, 13.832], [6.013, 10.386, 15.477], [4.229, 10.245, 16.515], [4.73, 5.138, 16.021], [6.439, 9.108, 19.171], [8.998, 9.094, 16.862], [2.216, 5.329, 15.313], [8.901, 1.994, 14.946], [0.273, 0.155, 19.098], [8.63, 1.129, 12.163], [2.973, 7.9, 15.696], [5.272, 2.315, 13.0], [5.226, 8.778, 14.59], [3.452, 8.704, 14.163], [9.392, 3.683, 17.82]]}, "run_times": ["melt and quench of 2 cells with the learned potential PET-MAD, 64 runs (180 atoms): 3,320 to 6,117 s each on 4 vCPUs (AMD EPYC, Intel Xeon).", "r²SCAN relaxation, 128 runs (180 atoms): 128 to 906 s each on 16 vCPUs (AMD EPYC, Intel Xeon).", "HSE06 single point, 4 runs (180 atoms): 454 to 671 s each on 16 vCPUs (AMD EPYC)."]}